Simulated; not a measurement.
{"formula": "MgAg2In", "space_group": "P6_3/mmc", "property": "orbital make-up of the electronic states", "method": {"name": "r²SCAN, with Löwdin's projections of the states", "program": "our DFT code", "known_error": "In our tests on 61 crystals, our DFT code and VASP agreed within 0.05 eV on a centre and 1 point on a share nine times in ten, but another choice of orbitals often changes a share by 10 to 60% of itself, and typically moves a centre by 0.1 eV, or by 0.3 for an early metal's d and 0.7 for a metal's p."}, "notes": ["Our DFT code projects the states on free atoms' orbitals, made orthogonal by Löwdin's method, and our own script averages over energy, so counts and shares are approximate.", "A shell's centre is the mean energy of the middle 80% of its filled states, over all its element's atoms, and its marks are the means around their 10% and 90% points. Its count includes its share of the bonds, so a formally empty shell has one too.", "Energies are from the Fermi level, and states are counted down to −12 eV, or −17 for In 5s and In 5p. A shell may have gaps between its marks, so its centre is a mean and needn't be a level. Weight in a distant band can pull a mark far out, and the centre too.", "Densities of states are of both spins, and are converged to about 5%, except beside narrow peaks and in dips. Those at the Fermi level are averaged over about 0.1 eV, so beside a steep edge they take in its tail.", "The rest of the states lies in shells that aren't named, such as most elements' outer s, or in no orbital, as between the atoms. Most metals' empty p shells aren't projected on, so their neighbours' counts and shares take in part of that weight.", "These states are calculated without spin–orbit coupling, which would split In 5p."], "structure": {"cell": {"a": 4.662, "c": 8.542}, "sites": [["Mg", "2c", "1/3", "2/3", 0.25], ["Ag", "4f", "1/3", "2/3", 0.5883], ["In", "2a", 0, 0, 0]], "relaxed_in": "r²SCAN", "starting_structure": "a calculated one from the Open Quantum Materials Database"}, "values": {"filled_shells": {"Ag 4d": {"electrons_per_atom": 9.8, "centre_eV": -5.31, "lower_mark_eV": -6.1, "upper_mark_eV": -4.3}, "In 5s": {"electrons_per_atom": 1.5, "centre_eV": -5.73, "lower_mark_eV": -8.0, "upper_mark_eV": -1.5}, "In 5p": {"electrons_per_atom": 2.8, "centre_eV": -2.85, "lower_mark_eV": -6.1, "upper_mark_eV": -0.4}}, "states_at_the_fermi_level_per_eV_per_atom": 0.27, "mean_states_per_eV_per_atom_in_ranges_from_the_fermi_level": {"−1.5 to 0 eV": 0.34, "−0.3 to 0 eV": 0.31, "0 to 0.3 eV": 0.24, "0 to 1.5 eV": 0.22}, "shares_at_the_fermi_level_percent": {"In 5p": 51, "Ag 4d": 7, "In 5s": 6, "the rest": 36}, "states_at_the_fermi_level_per_eV_per_atom_of_its_element": {"Ag 4d": 0.039, "In 5s": 0.064, "In 5p": 0.54}}, "ground_state": {"method": "r²SCAN", "program": "our DFT code", "energy_above_hull_meV_per_atom": 27, "magnetic_order": "none"}, "notes_on_the_results": {"notes": ["Within 1.5 eV of the Fermi level the density of states, per eV and atom and averaged over about 0.1 eV, is highest (0.38) at −0.65 eV. Within 1.5 eV of the Fermi level it is lowest (0.18) at +0.95 eV.", "The remaining notes are on the crystal's structure and ground state.", "The crystal lies 27 meV per atom above another structure of this formula, one from the Materials Project in space group Fm-3m."]}, "run_times": {"this_property": ["Our DFT code, r²SCAN single point with density of states (8 atoms, 324 k-points, 2,048-point k-mesh for the density of states): 29 s on 4 vCPUs (Intel Xeon)."]}}